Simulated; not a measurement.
{"material": "LaAl₀.₇₅Sc₀.₂₅O₃/KSbO₃ on SrTiO₃(001)", "family": "junctions of perovskite oxides", "design": {"substrate": "SrTiO3", "face": "001", "first": "LaAl0.75Sc0.25O3", "second": "KSbO3"}, "method": "PAW at 520 eV. Each layer is relaxed in r²SCAN as a strained bulk crystal. Its band edges are those of a dielectric-dependent hybrid, which is PBE0 with its share of exact exchange set once to the inverse of the layer's electronic permittivity in r²SCAN. r²SCAN adds the shifts from a finer k-mesh and from spin–orbit coupling. The potentials at the atoms of an r²SCAN superlattice line up the two layers, whose middles are held while the interfaces relax, and the barriers are the mean of its two interfaces'.", "check_against_measurements": {"summary": "The barrier for holes was compared with five measured junctions (Schafranek et al., 2011; Treske et al., 2015; Baniecki et al., 2017; Kim et al., 2019; Hoffmann et al., 2026), which are too few for a verdict. Two of the five are photoemission values that their authors think 0.3 and 0.4 eV too small, and two more junctions were left out since laboratories disagree. Its mean error was 0.58 eV in a value, more than the measured values' mean size of 0.34 eV, and 0.43 eV in a change between two junctions, which beats predicting no change (0.73 eV) only through one of the five. Two barriers calculated as 1.1 eV were measured as 0.16 and 0.30 eV, and one calculated as −0.54 eV as 0.15 eV. HSE06, which hadn't been chosen beforehand, did better on the same five, with 0.37 eV in a value and 0.16 eV in a change. The barrier for electrons did worse than predicting no change, with a mean error of 1.2 eV on six junctions, whose values were derived from valence offsets and gaps, or from tunnelling fits that their authors call underestimates (Kim et al., 2017 and 2019; Cho et al., 2021). Alloys and the gaps are unchecked.", "properties": {"barrier for holes": {"bar": "missed, with too few cases, an error in a change of 0.43 eV, against a bar of 0.35 and 0.73 for predicting no change, and an error in a value of 0.58 eV, against a bar of 0.17", "least_change_taken_as_resolved": "0.75 eV"}}, "failed": {"barrier for electrons": "an error in a change of 0.83 eV, against a bar of 0.13 and 0.27 for predicting no change"}}, "no_result": "The superlattice has next to no gap in r²SCAN, so electrons cross between its layers, and its potential doesn't give the offsets.", "run_times": ["r²SCAN relaxation of a strained layer in the DFT code, 4 runs (20 atoms): 24 to 76 s each on 16 vCPUs (AMD EPYC, Intel Xeon).", "r²SCAN bands and permittivity of a strained layer in the DFT code, 2 runs (20 atoms): 67 to 205 s each on 16 vCPUs (AMD EPYC, Intel Xeon).", "r²SCAN, HSE06, dielectric-dependent hybrid and spin–orbit levels of a strained layer in the DFT code, 2 runs (20 atoms): 240 to 241 s each on 16 vCPUs (Intel Xeon).", "r²SCAN relaxation of the superlattice (120 atoms): 426 s on 16 vCPUs (Intel Xeon)."]}